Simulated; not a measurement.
{"fragment": "SiH3OH", "formula": "SiH4O", "face": "Mo₅Si₃(110)", "about": "Part of a network of reactions for the thermal atomic layer deposition of Mo5Si3 on itself. The slab was cut from the crystal at rev-vdW-DF2's lattice (a = 9.661, c = 4.905 Å), and is 6.8 Å thick, with its lowest 39% of atoms held and Si outermost. In rev-vdW-DF2 it had the lowest surface energy of 18 endings of 3 low-index faces that aren't polar, each in its smallest cell, at chemical potentials midway between those of the film's equilibria with its two neighbouring solids. In rev-vdW-DF2's tests of this slab with Cl, CO and an adatom, a finer k-mesh than the energies' moved an energy of adsorption by up to 0.01 eV (0.7%), a wider cell (where the site was the same) by 0.010 eV (0.5%), and more held layers by 0.11 eV (5.8%), where the percentages are of those energies' mean size.", "method": "Plane-wave PAW DFT. rev-vdW-DF2 made the structures and vibrations, from starts that learned potentials proposed, and r²SCAN+rVV10, optB88-vdW and RPBE are single points on those structures. optB88-vdW is close kin to rev-vdW-DF2, so their agreement shows little, and RPBE has no dispersion, so it binds large fragments too weakly. A star marks what is adsorbed. Each fragment is alone in its cell on a clean face, where a film that grows is crowded and rough. Energies are electronic, with no zero-point energy unless they say so. The slab is Mo30Si24, with its lowest 21 atoms held, in a cell of 1.01 nm² by 22.5 Å, with a dipole correction. Its k-mesh is 2×2 shifted for structures and 3×3 for energies, which are extrapolated from a Gaussian smearing of 0.2 eV. Each energy had a search for lower electronic states. rev-vdW-DF2's also tested for a magnet, and the other methods have spin only where it found one. Free molecules and solids were relaxed in rev-vdW-DF2 too, in cells and meshes of their own, and each method has one cutoff for them and the slab. Atoms count as bonded within 1.22 times the sum of their covalent radii plus 0.1 Å, and hollows of different stacking aren't told apart. Wavenumbers are with the slab held still, so by the reduced mass the stretch of a bond to one of its atoms is too low, by up to about half where that atom is much the lighter.", "search": "The learned potential PET-MAD relaxed 40 starts, which were made by bringing the free molecule down onto the face, and as that could put its centre on the slab, 24 more that were docked. It then tried 16 changes to the lowest. Another learned potential relaxed 96 more starts. DFT relaxed 3 of the proposed structures.", "known_errors": ["Against 9 binding energies of H, O and small molecules on Ru, Rh and Ir, derived from measurements, the mean absolute error was 0.33 eV (29% of the mean size) in rev-vdW-DF2, 0.49 (43%) in r²SCAN+rVV10, 0.33 (29%) in optB88-vdW and 0.29 (25%) in RPBE. In rev-vdW-DF2, all of them were too strong. RPBE's error is mostly that of NH₃ and two alkanes, which it binds too weakly or not at all. In rev-vdW-DF2, 7 differences between them of over 0.2 eV (0.61 on average) were 25% off, and 100% had the right sign. So rev-vdW-DF2 missed our pass mark (0.2 eV and 25%, with differences under 50% off and 85% right in sign). Trends between faces are barely tested. No measured case had a halogen, a precursor or a large ligand, or was on Mo or a compound.", "A random 75 early fragments were searched again, about three times as hard and from another seed. In rev-vdW-DF2 that found a state over 0.1 eV lower (3% of a mean formation energy) in 6 of them, by at most 0.8 eV. The larger ones among them had had about 50 to 65 starts on PET-MAD, where later ones have 112."], "first_starts_that_became_something_else_on_PET-MAD": {"SiH2OH* + H*": 2}, "adsorption_energy_eV": {"reaction": "SiH3OH(g) → SiH3OH*", "rev-vdW-DF2": -1.36, "r²SCAN+rVV10": -1.52, "optB88-vdW": -1.24, "RPBE": -0.68, "range": "0.84 eV, 70% of their mean size (0.28 eV without RPBE)", "signs": "agree"}, "formation_energy_eV": {"reaction": "H2O(g) + SiH4(g) → SiH3OH* + H2(g)", "rev-vdW-DF2": -2.0, "r²SCAN+rVV10": -2.2, "optB88-vdW": -1.93, "RPBE": -1.18, "range": "1.02 eV, 56% of their mean size (0.27 eV without RPBE)", "signs": "agree"}, "desorption": {"about": "Whole, by detailed balance with an ideal gas, assuming that every collision sticks with no barrier, on 15 sites a nm². It may react sooner. The adsorbate's atoms vibrate harmonically on a rigid slab, with imaginary modes and those under 50 cm⁻¹ raised to that, which understates the entropy of what is loosely bound.", "°C": [200, 300, 400], "rev-vdW-DF2_zero_point_change_on_adsorbing_eV": 0.01, "free_energy_of_adsorption_at_10_Pa_eV": {"rev-vdW-DF2": [-0.11, 0.14, 0.4], "r²SCAN+rVV10": [-0.27, -0.02, 0.24], "optB88-vdW": [0.01, 0.26, 0.52], "RPBE": [0.57, 0.83, 1.08]}, "log10_rate_constant_per_s": {"rev-vdW-DF2": [2.9, 5.3, 7.0], "r²SCAN+rVV10": [1.2, 3.9, 5.8], "optB88-vdW": [4.2, 6.4, 7.9], "RPBE": [10.1, 11.3, 12.1], "range": [8.9, 7.4, 6.3], "range_without_RPBE": [3.0, 2.5, 2.1]}}, "in_rev-vdW-DF2": {"bonded": "Si to 2 Mo; H to 1 Mo (×2)", "bonds_to_the_slab_Å": {"Si3–Mo(s)": [2.55, 2.62], "H4–Mo(s)": [1.78], "H6–Mo(s)": [1.78]}, "own_bonds_Å": {"O1–H2": 0.97, "O1–Si3": 1.66, "Si3–H4": 1.67, "Si3–H5": 1.49, "Si3–H6": 1.73}, "bader_charge_e": -0.28, "bader_charges_e": {"O1": -1.38, "H2": 0.56, "Si3": 2.17, "H4": -0.53, "H5": -0.64, "H6": -0.47}, "work_function_eV": {"clean": 4.92, "with_it": 5.0}, "d_band_centre_of_the_bonded_atoms_when_clean_eV": -0.32, "largest_move_of_a_slab_atom_Å": 0.22, "wavenumbers_cm-1": "49 90 134 193 274 337 386 502 708 777 826 893 976 1233 1644 1657 2162 3659", "poses_and_their_eV_above_it_on_the_structures_mesh": [["Si to 2 Mo; H to 1 Mo (×2)", 0.0], ["Si to 2 Mo; H to 1 Mo (×2)", 0.08]], "structure_Å": "O1 0.00 0.00 2.35; H2 0.75 -0.45 1.93; Si3 -1.11 0.71 1.36; H4 -2.02 -0.63 0.95; H5 -2.06 1.33 2.32; H6 -0.56 2.27 0.86; Mo(s) -0.27 1.76 -0.81; Mo(s) -2.14 -0.35 -0.81"}, "run_times": ["a search for a fragment's poses with the learned potential PET-MAD (60 atoms): 333 s on 16 vCPUs (Intel Xeon).", "relaxations with a learned potential, and not DFT (60 atoms): 15 s on one shared H100.", "rev-vdW-DF2 relaxation of a slab, 4 runs (54 to 60 atoms): 20 to 90 s each on 16 vCPUs (AMD EPYC).", "rev-vdW-DF2 single point on a slab, with a search for lower electronic states, 3 runs (54 to 60 atoms): 14 to 373 s each on 16 vCPUs (AMD EPYC, Intel Xeon).", "r²SCAN+rVV10 single point on a slab, with a search for lower electronic states, 2 runs (54 to 60 atoms): 94 to 105 s each on 16 vCPUs (AMD EPYC, Intel Xeon).", "optB88-vdW single point on a slab, with a search for lower electronic states, 2 runs (54 to 60 atoms): 19 to 57 s each on 16 vCPUs (AMD EPYC, Intel Xeon).", "RPBE single point on a slab, with a search for lower electronic states, 2 runs (54 to 60 atoms): 16 to 30 s each on 16 vCPUs (AMD EPYC).", "rev-vdW-DF2 force constants of an adsorbate by finite differences in the DFT code (60 atoms): 587 s on 16 vCPUs (Intel Xeon)."]}